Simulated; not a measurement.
{"formula": "NaLiTcF6", "space_group": "P-31c", "property": "magnetic ground state among collinear orders", "method": {"name": "r²SCAN", "program": "dft", "known_error": "On insulators without a U in our tests, it told rightly whether a magnet has a net moment or is an antiferromagnet in 124 of 135, missed measured ordered moments by 0.4 μB on average, and gave an order to 9 of 22 that really have none. Its competing phases and elements may have used any of our builds. Put on one zero, their energies agreed within 0.13 meV per atom in nine of ten, but about one magnetic run in fifty ended in another state."}, "notes": ["The moments are spins alone, and a site's is that within a sphere whose radius is about 0.4 of its atom's shortest bond. That holds only a third to three quarters of a 4d or 5d ion's spin.", "This is the lowest state found from seven collinear starts."], "caution": "Some of these results are doubtful; see the notes after them.", "structure": {"cell": {"a": 5.189, "c": 9.749}, "sites": [["Na", "2b", 0, 0, 0], ["Li", "2c", "1/3", "2/3", 0.25], ["Tc", "2d", "2/3", "1/3", 0.25], ["F", "12i", 0.0121, 0.362, 0.6407]], "relaxed_in": "r²SCAN", "starting_structure": "a calculated one from the Alexandria database"}, "values": {"magnetic_order": "ferromagnetic", "kind_of_order_is_decided_in_this_method": false, "net_moment_μB_per_formula_unit": 3.0, "magnetisation_T": 0.31, "site_moments_μB": {"Tc": 1.74, "F": 0.07}}, "ground_state": {"method": "r²SCAN", "program": "dft", "energy_above_hull_meV_per_atom": 8}, "notes_on_the_results": {"notes": ["The lowest orders that were compared lie within 1 meV per magnetic atom of each other, so in this method the crystal would order only below about 10 K, if at all, unless other pairs of spins couple more strongly.", "The magnetic order is undecided, since the lowest states are too close to rank with confidence. One of them has opposed spins and no net moment, and the values are for another.", "Without a U, the gap in r²SCAN of a compound with moments on an open d shell can be several times too narrow."]}}